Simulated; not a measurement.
{"formula": "ZnMo2O7", "space_group": "P2_1", "property": "point defect", "of": {"defect": "Co on Zn's site"}, "method": {"name": "DD-RSH-CAM supercell at one k-point, with the atoms held where r²SCAN left them after a search in PBEsol, and corrected for its size", "program": "VASP 6.6.1, with our DFT code for the band gap and the permittivities, and pydefect 0.10.1 for the correction", "known_error": "Only four levels of V to Ni in semiconductors were checked, which were 0.5 eV from measured ones on average and up to 1.2."}, "notes": ["Charges from +3 to −1 were calculated, in a supercell of 60 atoms whose images lie 9.8 Å apart. There, at one mean-value k-point, away from Γ, VASP relaxed 28 defect structures with PBEsol, and then, with r²SCAN, the best at each charge that the defect held. A relaxation stops, often at its first step in the second functional, once it is predicted to gain under 4 meV more in the first or 8 meV in the second, and that gain is counted. One that runs out of steps may have up to 50 meV left. The size correction (after Kumagai and Oba) uses a static permittivity of 6.3 to 8.3 by axis.", "VASP then ran DD-RSH-CAM on five of the defect's structures and on the perfect cell, with the atoms held. Those are the states that were stable in r²SCAN or might become so, with any other spin that lay lowest in PBEsol but that neither of the two could hold, and the hybrid hasn't tested any other charge. The valence-band top is the perfect cell's highest level, moved by r²SCAN's step from its k-point to the true top, and the gap of 7.1 eV is DD-RSH-CAM's by our DFT code. DD-RSH-CAM's share of exact exchange falls from 100% at short range to 32% at long range, which is the inverse of the crystal's electronic permittivity, and is half way between at 0.4 Å. Where a band edge is made of d levels whose shell isn't full, DD-RSH-CAM's gap can be far too wide: by 1 to 3 eV in the monoxides from MnO to NiO (Liu et al., 2020, J. Phys.: Condens. Matter 32, 015502). In our tests it is 0.7 eV too wide in TiO₂, whose shell is empty, and in LiCoO₂, whose cobalt has no moment, it is 6.5 eV where HSE06 gives 4.2.", "Where Co has a partly filled d or f shell, its levels are less sure, since its structures and spins come from semilocal functionals, and a hybrid too can misplace such a shell.", "The remaining notes are on the crystal's structure and ground state.", "In a wide-gap oxide of Ti, V, Nb, Ta, Mo or W, the gap in r²SCAN is typically 0 to 15% below the measured edge of absorption, by our tests."], "caution": "Some of these results are doubtful; see the notes after them.", "structure": {"cell": {"a": 5.303, "b": 8.843, "c": 7.757, "beta": 84.76}, "sites": [["Zn", "2a", 0.148, 0, 0.3988], ["Mo", "2a", 0.3249, 0.4749, 0.8893], ["Mo", "2a", 0.3853, 0.6155, 0.3385], ["O", "2a", 0.0248, 0.5058, 0.8195], ["O", "2a", 0.1965, 0.4894, 0.4658], ["O", "2a", 0.2543, 0.7882, 0.409], ["O", "2a", 0.3099, 0.0889, 0.5983], ["O", "2a", 0.4023, 0.2853, 0.8654], ["O", "2a", 0.3266, 0.5333, 0.1191], ["O", "2a", 0.4558, 0.0772, 0.244]], "relaxed_in": "r²SCAN", "starting_structure": "a calculated one from the Alexandria database"}, "values": {"host_band_gap_eV": 7.06, "stable_charges": [3, 1, 0, -1], "further_charges_may_be_stable": true, "transition_levels": [{"charges": "+3/+1", "above_valence_band_eV": 0.76, "below_conduction_band_eV": 6.3}, {"charges": "+1/0", "above_valence_band_eV": 2.97, "below_conduction_band_eV": 4.09}, {"charges": "0/-1", "above_valence_band_eV": 6.47, "below_conduction_band_eV": 0.59}]}, "ground_state": {"method": "r²SCAN", "program": "our DFT code", "energy_above_hull_meV_per_atom": 52, "magnetic_order": "none"}, "notes_on_the_results": {"notes": ["As the Fermi level rises through the gap, the defect's charge goes from +3 to +1, then 0, then −1. (+3/+1) lies 0.76 eV above the valence-band top and 6.30 eV below the conduction-band bottom. It takes more than one electron at once (negative U), and there the charge +2 lies 0.19 eV higher. (+1/0) lies 2.97 eV above the valence-band top and 4.09 eV below the conduction-band bottom. (0/−1) lies 6.47 eV above the valence-band top and 0.59 eV below the conduction-band bottom.", "Counting from the valence-band top, the study from r²SCAN's energies, in HSE06's gap of 4.9 eV, has (+3/+2) at 0.05 eV; (+2/+1) at 0.68 eV; (+1/0) at 1.89 eV; (0/−1) at 4.16 eV. That puts (+3/+2) 4.80 eV, (+2/+1) 4.17 eV, (+1/0) 2.97 eV and (0/−1) 0.69 eV below HSE06's conduction-band bottom.", "At a charge of +1, with four unpaired electrons and 87% of the atoms' spin on one Co, it has 5 O at 1.77 to 1.99 Å, where Zn had 5 O at 1.96 to 2.05 Å. At a charge of 0, with three unpaired electrons and 95% of the atoms' spin on one Co, it has 5 O at 1.91 to 2.04 Å, where Zn had 5 O at 1.96 to 2.05 Å. At a charge of +3, with four unpaired electrons and 50% of the atoms' spin on one Co, it has 5 O at 1.74 to 1.85 Å, where Zn had 5 O at 1.96 to 2.05 Å. At a charge of −1, with two unpaired electrons and 73% of the atoms' spin on one Co, it has 5 O at 1.92 to 1.99 Å, where Zn had 5 O at 1.96 to 2.05 Å.", "At a charge of +2, DD-RSH-CAM leaves a force of 6.5 eV/Å, net of any in the perfect cell, on an atom of a localised state that misses being stable by 0.19 eV, so that state might gain up to some tenths of an eV by relaxing.", "No charge more positive than +3 was calculated, though it may reach one, so a level may be missing. Only the nearest neighbours are listed, so longer bonds may be left out.", "In r²SCAN another spin lay about as low at a charge of +2 and +1. The hybrid may not have been run with that spin, so such a charge may be more stable than it seems here.", "In the study in r²SCAN, the last hole at a charge of +3 is bound hardly more deeply, if at all, than one that traps itself in the perfect crystal, which gains 0.77 eV with its self-interaction avoided. So it may belong or pass to the host, and that charge may not be stable. In the study in r²SCAN, the last electron at a charge of −1 is bound hardly more deeply, if at all, than one that traps itself in the perfect crystal, which gains 0.72 eV with its self-interaction avoided. So it may belong or pass to the host, and that charge may not be stable.", "The remaining notes are on the crystal's structure and ground state.", "The crystal's relaxation moved far from the starting structure."]}, "run_times": {"this_property": ["Our DFT code, r²SCAN DFPT permittivity and Born charges with their ground state (20 atoms, 36 k-points, further k-points of its own for the field's response): 19 s on 16 vCPUs (AMD EPYC).", "Our DFT code, RPA@r²SCAN dielectric matrix at one q-point with its ground state (20 atoms, 2 k-points, 1,511 empty bands, 150 eV screening cutoff): 2.0 min on 16 vCPUs (Intel Xeon).", "Our DFT code, DD-RSH-CAM single point (20 atoms, 20 k-points): 1.7 min on 16 vCPUs (Intel Xeon 6975P-C).", "Our DFT code, DD-RSH-CAM's screened stand-in single point with band energies (20 atoms, 20 k-points, bands at 4 k-points): 3.7 min on 16 vCPUs (AMD EPYC).", "Our DFT code, r²SCAN single point (20 atoms, 36 k-points): 18 s on 4 vCPUs (AMD EPYC).", "Our DFT code, HSE06 single point with band energies (20 atoms, 20 k-points, bands at 4 k-points): 2.8 min on 16 vCPUs (Intel Xeon).", "Our DFT code, r²SCAN single point with band energies (20 atoms, 60 k-points, bands at 4 k-points): 26 s on 4 vCPUs (AMD EPYC).", "Our DFT code, r²SCAN DFPT Γ-point phonons, permittivity and Born charges with their ground state (20 atoms, 36 k-points, further k-points of its own for the field's response): 78 s on 16 vCPUs (AMD EPYC).", "pydefect, finite-size charge corrections, 33 runs: 2 to 3 s each on 4 vCPUs, summing to 83 s.", "Its runs, timed or not, include those on the perfect crystal, and the semilocal search for the defect's structures."]}}